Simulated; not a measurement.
{"material": "Ba₀.₅Pb₀.₅Zr₀.₅Sn₀.₅O₃/La₀.₅Y₀.₅Sc₀.₇₅In₀.₂₅O₃ on Ba₀.₅Pb₀.₅Zr₀.₅Sn₀.₅O₃(001)", "family": "junctions of perovskite oxides", "design": {"substrate": "Ba0.5Pb0.5Zr0.5Sn0.5O3", "face": "001", "first": "Ba0.5Pb0.5Zr0.5Sn0.5O3", "second": "La0.5Y0.5Sc0.75In0.25O3"}, "junction": "Ba₀.₅Pb₀.₅Zr₀.₅Sn₀.₅O₃/La₀.₅Y₀.₅Sc₀.₇₅In₀.₂₅O₃ on Ba₀.₅Pb₀.₅Zr₀.₅Sn₀.₅O₃(001)", "structure": "perovskite", "substrate": "Ba₀.₅Pb₀.₅Zr₀.₅Sn₀.₅O₃", "face": "(001)", "method": {"program": "dft", "version": "0.2.0 for most permittivities and relaxations of superlattices", "settings": "PAW at 520 eV. Each layer is relaxed in r²SCAN as a strained bulk crystal. Its band edges are those of a dielectric-dependent hybrid, which is PBE0 with its share of exact exchange set once to the inverse of the layer's electronic permittivity in r²SCAN. r²SCAN adds the shifts from a finer k-mesh and from spin–orbit coupling. The potentials at the atoms of an r²SCAN superlattice line up the two layers, whose middles are held while the interfaces relax, and the barriers are the mean of its two interfaces'."}, "check_against_measurements": {"summary": "The barrier for holes was compared with five measured junctions (Schafranek et al., 2011; Treske et al., 2015; Baniecki et al., 2017; Kim et al., 2019; Hoffmann et al., 2026), which are too few for a verdict. Two of the five are photoemission values that their authors think 0.3 and 0.4 eV too small, and two more junctions were left out since laboratories disagree. Its mean error was 0.58 eV in a value, more than the measured values' mean size of 0.34 eV, and 0.43 eV in a change between two junctions, which beats predicting no change (0.73 eV) only through one of the five. Two barriers calculated as 1.1 eV were measured as 0.16 and 0.30 eV, and one calculated as −0.54 eV as 0.15 eV. HSE06, which hadn't been chosen beforehand, did better on the same five, with 0.37 eV in a value and 0.16 eV in a change. The barrier for electrons did worse than predicting no change, with a mean error of 1.2 eV on six junctions, whose values were derived from valence offsets and gaps, or from tunnelling fits that their authors call underestimates (Kim et al., 2017 and 2019; Cho et al., 2021). Alloys and the gaps are unchecked.", "properties": {"barrier for holes": {"bar": "missed, with too few cases, an error in a change of 0.43 eV, against a bar of 0.35 and 0.73 for predicting no change, and an error in a value of 0.58 eV, against a bar of 0.17", "least_change_taken_as_resolved": "0.75 eV"}}, "failed": {"barrier for electrons": "an error in a change of 0.83 eV, against a bar of 0.13 and 0.27 for predicting no change"}}, "warnings": "An alloy is one small ordered cell, the interfaces are undoped, and the atoms don't vibrate. Whether a layer could be grown, or would relax its strain, separate or take another structure, is untested. Each bulk layer keeps a centre of inversion, so a ferroelectric is calculated unpolarised. The superlattice's free planes can polarise. In five junctions with a titanate, barring their moves in the plane changed the r²SCAN line-up by up to 0.05 eV. Relaxed in the DFT code's r²SCAN, eleven alloys' lattice constants lay from 0.1% below to 0.8% above the interpolated ones, so an alloy's strains can be out by that much. Two B cations in equal amounts are in rock-salt order, whose gap may be far from a random alloy's. The layers share an AO plane at one interface and a BO₂ plane at the other, and the barriers are the mean of the two. Those planes leave no charge even where the cations' valences differ, so any electron gas is left out.", "definitions": "The barrier for electrons is the second layer's conduction edge less the first's, and that for holes is the first's valence edge less the second's. Of the four methods, the last is the result, and the only one that the check against measurements speaks of. The substrate only sets the lattice in the plane. Strain is positive under tension, against a lattice that in an alloy is interpolated linearly between calculated ones.", "barriers_from_the_first_layer_into_the_second_eV": {"r²SCAN": {"electrons": 0.584, "holes": -0.17}, "HSE06": {"electrons": 0.802, "holes": 0.006}, "dielectric-dependent hybrid": {"electrons": 0.855, "holes": 0.103}, "that hybrid with spin–orbit coupling": {"electrons": 1.467, "holes": 0.1}}, "calculated_alignment": "between straddling and staggered, as one barrier is under 0.1 eV", "layers": [{"material": "Ba₀.₅Pb₀.₅Zr₀.₅Sn₀.₅O₃", "is_an_ordered_model_of_an_alloy": true, "strains_along_the_cell_vectors_in_the_plane_percent": [0.0, 0.0], "principal_strains_in_the_plane_percent": [0.0, 0.0], "strain_along_the_growth_percent": 0.59, "mean_bonds_A": {"Zr–O": 2.094, "Sn–O": 2.067}, "mean_B_O_B_angles_degrees": {"in the plane": 171.5, "across the plane": 166.6}, "electronic_permittivity_r2scan": 4.88, "share_of_exact_exchange": 0.205, "orbitals_of_the_edges_r2scan": {"valence": {"O 2p": 0.772, "Pb 6s": 0.211, "Pb 6p": 0.009}, "conduction": {"O 2s": 0.19, "O 2p": 0.101, "Zr 5s": 0.015, "Zr 4d": 0.197, "Sn 5s": 0.179, "Ba 5p": 0.009, "Pb 6p": 0.305}}, "gap_eV": {"r²SCAN": 4.115, "HSE06": 4.852, "dielectric-dependent hybrid": 5.198, "that hybrid with spin–orbit coupling": 4.588}, "structure_before_relaxing_A": {"symbols": ["O", "O", "O", "O", "O", "O", "O", "O", "O", "O", "O", "O", "Zr", "Sn", "Sn", "Zr", "Ba", "Pb", "Ba", "Pb"], "cell": [[5.848, 0.0, 0.0], [0.0, 5.848, 0.0], [0.0, 0.0, 8.271]], "positions": [[1.3158, 1.6082, -0.206758], [4.2398, 1.3158, 0.206758], [1.6082, 4.5322, -0.206758], [4.5322, 4.2398, 0.206758], [0.292424, 0.0, 2.06775], [2.631576, 2.924, 2.06775], [1.3158, 1.6082, 4.342258], [4.2398, 1.3158, 3.928742], [1.6082, 4.5322, 4.342258], [4.5322, 4.2398, 3.928742], [-0.292424, 0.0, 6.20325], [3.216424, 2.924, 6.20325], [0.0, 0.0, 0.0], [2.924, 2.924, 0.0], [0.0, 0.0, 4.1355], [2.924, 2.924, 4.1355], [2.924, 0.0, 2.06775], [0.0, 2.924, 2.06775], [2.924, 0.0, 6.20325], [0.0, 2.924, 6.20325]]}, "structure_after_relaxing_A": {"symbols": ["O", "O", "O", "O", "O", "O", "O", "O", "O", "O", "O", "O", "Zr", "Sn", "Sn", "Zr", "Ba", "Pb", "Ba", "Pb"], "cell": [[5.848, 0.0, 0.0], [0.0, 5.848, 0.0], [0.001291, -0.006785, 8.319861]], "positions": [[1.544287, 1.392011, 8.31525], [4.436794, 1.530986, 0.136551], [1.412498, 4.31023, 8.18331], [4.305005, 4.449204, 0.004611], [0.106023, -0.221296, 2.097145], [2.702293, 3.025268, 2.065347], [1.562364, 1.341508, 4.161436], [4.498056, 1.551239, 4.022593], [1.351235, 4.289976, 4.297268], [4.286927, 4.499707, 4.158425], [5.743268, 0.214511, 6.222716], [3.146998, 2.815947, 6.254514], [0.0, -0.0, 0.0], [2.924, 2.924, 0.0], [0.000646, -0.003392, 4.159931], [2.924646, 2.920608, 4.159931], [2.95914, 0.033283, 2.074377], [0.180317, 3.105323, 2.08484], [2.890152, -0.040067, 6.245484], [-0.179026, 2.735892, 6.235021]]}}, {"material": "La₀.₅Y₀.₅Sc₀.₇₅In₀.₂₅O₃", "is_an_ordered_model_of_an_alloy": true, "strains_along_the_cell_vectors_in_the_plane_percent": [2.98, 2.98], "principal_strains_in_the_plane_percent": [2.98, 2.98], "strain_along_the_growth_percent": -2.12, "mean_bonds_A": {"In–O": 2.186, "Sc–O": 2.136}, "mean_B_O_B_angles_degrees": {"in the plane": 144.6, "across the plane": 138.4}, "electronic_permittivity_r2scan": 4.45, "share_of_exact_exchange": 0.225, "orbitals_of_the_edges_r2scan": {"valence": {"O 2p": 0.982, "La 5d": 0.005}, "conduction": {"O 2p": 0.048, "Sc 3d": 0.646, "La 5d": 0.076, "La 4f": 0.196, "Y 4d": 0.026}}, "gap_eV": {"r²SCAN": 4.529, "HSE06": 5.66, "dielectric-dependent hybrid": 6.155, "that hybrid with spin–orbit coupling": 6.155}, "structure_before_relaxing_A": {"symbols": ["O", "O", "O", "O", "O", "O", "O", "O", "O", "O", "O", "O", "In", "Sc", "Sc", "Sc", "La", "Y", "La", "Y"], "cell": [[5.848, 0.0, 0.0], [0.0, 5.848, 0.0], [0.0, 0.0, 7.891915]], "positions": [[1.3158, 1.6082, -0.197281], [4.2398, 1.3158, 0.197281], [1.6082, 4.5322, -0.197281], [4.5322, 4.2398, 0.197281], [0.292425, 0.0, 1.972979], [2.631575, 2.924, 1.972979], [1.3158, 1.6082, 4.143239], [4.2398, 1.3158, 3.748676], [1.6082, 4.5322, 4.143239], [4.5322, 4.2398, 3.748676], [-0.292425, 0.0, 5.918936], [3.216425, 2.924, 5.918936], [0.0, 0.0, 0.0], [2.924, 2.924, 0.0], [0.0, 0.0, 3.945958], [2.924, 2.924, 3.945958], [2.924, 0.0, 1.972979], [0.0, 2.924, 1.972979], [2.924, 0.0, 5.918936], [0.0, 2.924, 5.918936]]}, "structure_after_relaxing_A": {"symbols": ["O", "O", "O", "O", "O", "O", "O", "O", "O", "O", "O", "O", "In", "Sc", "Sc", "Sc", "La", "Y", "La", "Y"], "cell": [[5.848, 0.0, 0.0], [0.0, 5.848, 0.0], [-0.013865, 0.022823, 7.86186]], "positions": [[1.11043, 1.887547, 7.359083], [4.017408, 1.149646, 0.410548], [1.816727, 4.721178, 7.451313], [4.723705, 3.983277, 0.502777], [0.606123, 0.39907, 1.994692], [2.183192, 3.140809, 1.97151], [1.107757, 1.833168, 4.40946], [4.074211, 1.15805, 3.535596], [1.759924, 4.712774, 4.326265], [4.726378, 4.037655, 3.4524], [5.228013, -0.376247, 5.867168], [3.650943, 2.730015, 5.890351], [0.0, -0.0, -0.0], [2.924, 2.924, -0.0], [-0.006932, 0.011412, 3.93093], [2.917068, 2.935412, 3.93093], [2.956914, -0.28538, 1.973281], [-0.032101, 2.640711, 1.987671], [2.877221, 0.308204, 5.88858], [0.018236, 3.230112, 5.874189]]}}], "superlattice": {"thicknesses_A": {"Ba₀.₅Pb₀.₅Zr₀.₅Sn₀.₅O₃": 22.9, "La₀.₅Y₀.₅Sc₀.₇₅In₀.₂₅O₃": 25.6}, "atoms_held": [1, 3, 6, 8, 11, 14, 17, 20, 23, 26, 29, 31, 34, 36, 39, 42, 45, 48, 51, 53, 56, 59, 63, 66, 70, 73, 76, 79, 82, 85, 89, 92, 95, 98, 102, 105, 108, 111, 115, 118], "structure_before_relaxing_A": {"symbols": ["O", "O", "O", "O", "O", "O", "O", "O", "O", "O", "O", "O", "O", "O", "O", "O", "O", "O", "O", "O", "O", "O", "O", "O", "O", "O", "O", "O", "O", "O", "O", "O", "O", "Zr", "Zr", "Zr", "Sn", "Sn", "Sn", "Sn", "Sn", "Zr", "Zr", "Zr", "Ba", "Ba", "Ba", "Pb", "Pb", "Pb", "Ba", "Ba", "Pb", "Pb", "Pb", "O", "O", "O", "O", "O", "O", "O", "O", "O", "O", "O", "O", "O", "O", "O", "O", "O", "O", "O", "O", "O", "O", "O", "O", "O", "O", "O", "O", "O", "O", "O", "O", "O", "O", "O", "O", "O", "O", "O", "In", "In", "In", "Sc", "Sc", "Sc", "Sc", "Sc", "Sc", "Sc", "Sc", "Sc", "Sc", "La", "La", "La", "Y", "Y", "Y", "La", "La", "La", "La", "Y", "Y", "Y"], "cell": [[5.848, 0.0, 0.0], [0.0, 5.848, 0.0], [-0.041511, 0.055516, 48.430663]], "positions": [[1.501485, 1.454312, 48.426052], [1.544287, 1.392011, 8.31525], [1.545578, 1.385226, 16.635111], [4.438085, 1.524201, 8.456412], [4.439376, 1.517416, 16.776273], [1.369696, 4.372531, 48.294112], [1.412498, 4.31023, 8.18331], [1.413789, 4.303445, 16.503171], [4.306296, 4.442419, 8.324472], [4.307587, 4.435634, 16.644333], [0.106023, 5.626704, 2.097145], [0.107314, 5.619919, 10.417006], [0.108605, 5.613134, 18.736867], [2.702293, 3.025268, 2.065347], [2.703584, 3.018483, 10.385208], [2.704875, 3.011698, 18.705069], [1.562364, 1.341508, 4.161436], [1.563655, 1.334723, 12.481297], [1.564946, 1.327938, 20.801158], [4.498056, 1.551239, 4.022593], [4.499347, 1.544454, 12.342454], [4.500638, 1.537669, 20.662315], [1.351235, 4.289976, 4.297268], [1.352526, 4.283191, 12.617129], [1.353817, 4.276406, 20.93699], [4.286927, 4.499707, 4.158425], [4.288218, 4.492922, 12.478286], [4.289509, 4.486137, 20.798147], [5.743268, 0.214511, 6.222716], [5.744559, 0.207726, 14.542577], [3.146998, 2.815947, 6.254514], [3.148289, 2.809162, 14.574375], [3.14958, 2.802377, 22.894236], [-0.0, -0.0, -0.0], [0.001291, 5.841215, 8.319861], [0.002582, 5.83443, 16.639722], [2.925291, 2.917215, 8.319861], [2.926582, 2.91043, 16.639722], [0.000646, 5.844608, 4.159931], [0.001937, 5.837823, 12.479792], [0.003228, 5.831038, 20.799653], [2.924646, 2.920608, 4.159931], [2.925937, 2.913823, 12.479792], [2.927228, 2.907038, 20.799653], [2.95914, 0.033283, 2.074377], [2.960431, 0.026498, 10.394238], [2.961722, 5.867713, 18.714099], [0.180317, 3.105323, 2.08484], [0.181608, 3.098538, 10.404701], [0.182899, 3.091753, 18.724562], [2.890152, 5.807933, 6.245484], [2.891443, 5.801148, 14.565345], [5.668974, 2.735892, 6.235021], [5.670265, 2.729107, 14.554882], [5.671556, 2.722322, 22.874743], [1.124379, 1.851771, 24.342306], [1.110514, 1.874594, 32.204166], [1.096649, 1.897417, 40.066026], [4.017492, 1.136693, 25.255631], [4.003627, 1.159516, 33.117491], [3.989762, 1.182339, 40.979351], [4.017408, 1.149646, 0.410548], [1.830676, 4.685402, 24.434536], [1.816811, 4.708225, 32.296396], [1.802946, 4.731048, 40.158256], [4.723789, 3.970324, 25.34786], [4.709924, 3.993147, 33.20972], [4.696059, 4.01597, 41.07158], [4.723705, 3.983277, 0.502777], [0.606207, 0.386117, 26.839775], [0.592342, 0.40894, 34.701635], [0.578477, 0.431763, 42.563495], [2.183276, 3.127856, 26.816593], [2.169411, 3.150679, 34.678453], [2.155546, 3.173502, 42.540313], [1.107841, 1.820215, 29.254543], [1.093976, 1.843038, 37.116403], [1.080111, 1.865861, 44.978263], [4.074295, 1.145097, 28.380679], [4.06043, 1.16792, 36.242539], [4.046565, 1.190743, 44.104399], [1.760008, 4.699821, 29.171348], [1.746143, 4.722644, 37.033208], [1.732278, 4.745467, 44.895068], [4.726462, 4.024702, 28.297483], [4.712597, 4.047525, 36.159343], [4.698732, 4.070348, 44.021203], [5.241962, 5.435977, 22.850391], [5.228097, 5.4588, 30.712251], [5.214232, 5.481623, 38.574111], [5.200367, 5.504446, 46.435971], [3.651027, 2.717062, 30.735434], [3.637162, 2.739885, 38.597294], [3.623297, 2.762708, 46.459154], [8.4e-05, 5.835047, 24.845083], [-0.013781, 5.85787, 32.706943], [-0.027646, 5.880693, 40.568803], [2.924084, 2.911047, 24.845083], [2.910219, 2.93387, 32.706943], [2.896354, 2.956693, 40.568803], [2.924, 2.924, -0.0], [-0.006848, 5.846459, 28.776013], [-0.020713, 5.869282, 36.637873], [-0.034578, 5.892105, 44.499733], [2.917152, 2.922459, 28.776013], [2.903287, 2.945282, 36.637873], [2.889422, 2.968105, 44.499733], [2.956998, 5.549667, 26.818364], [2.943133, 5.57249, 34.680224], [2.929268, 5.595313, 42.542084], [5.815983, 2.627758, 26.832754], [5.802118, 2.650581, 34.694614], [5.788253, 2.673404, 42.556474], [2.89117, 0.272428, 22.871803], [2.877305, 0.295251, 30.733663], [2.86344, 0.318074, 38.595523], [2.849575, 0.340897, 46.457383], [0.01832, 3.217159, 30.719272], [0.004455, 3.239982, 38.581132], [-0.00941, 3.262805, 46.442992]]}, "structure_after_relaxing_A": {"symbols": ["O", "O", "O", "O", "O", "O", "O", "O", "O", "O", "O", "O", "O", "O", "O", "O", "O", "O", "O", "O", "O", "O", "O", "O", "O", "O", "O", "O", "O", "O", "O", "O", "O", "Zr", "Zr", "Zr", "Sn", "Sn", "Sn", "Sn", "Sn", "Zr", "Zr", "Zr", "Ba", "Ba", "Ba", "Pb", "Pb", "Pb", "Ba", "Ba", "Pb", "Pb", "Pb", "O", "O", "O", "O", "O", "O", "O", "O", "O", "O", "O", "O", "O", "O", "O", "O", "O", "O", "O", "O", "O", "O", "O", "O", "O", "O", "O", "O", "O", "O", "O", "O", "O", "O", "O", "O", "O", "O", "O", "In", "In", "In", "Sc", "Sc", "Sc", "Sc", "Sc", "Sc", "Sc", "Sc", "Sc", "Sc", "La", "La", "La", "Y", "Y", "Y", "La", "La", "La", "La", "Y", "Y", "Y"], "cell": [[5.848, 0.0, 0.0], [0.0, 5.848, 0.0], [-0.041511, 0.055516, 48.430663]], "positions": [[1.165345, 1.731421, 47.954648], [1.544287, 1.392011, 8.31525], [1.516165, 1.425469, 16.59532], [4.438085, 1.524201, 8.456412], [4.453616, 1.564788, 16.811038], [1.643737, 4.654382, 48.012883], [1.412498, 4.31023, 8.18331], [1.462115, 4.376456, 16.465637], [4.306296, 4.442419, 8.324472], [4.307793, 4.450529, 16.637668], [0.143267, 5.703467, 2.081274], [0.107314, 5.619919, 10.417006], [0.128178, 5.911908, 18.730353], [2.973583, 2.958355, 2.072269], [2.703584, 3.018483, 10.385208], [2.882621, 3.018245, 18.698645], [1.507698, 1.373668, 4.202781], [1.563655, 1.334723, 12.481297], [1.573365, 1.354984, 20.950599], [4.415425, 1.442856, 4.087245], [4.499347, 1.544454, 12.342454], [4.485645, 1.587193, 20.469344], [1.479105, 4.398523, 4.314673], [1.352526, 4.283191, 12.617129], [1.447738, 4.452716, 21.067489], [4.421502, 4.364612, 4.076619], [4.288218, 4.492922, 12.478286], [4.203292, 4.612113, 20.814824], [5.730338, 0.174909, 6.229921], [5.744559, 0.207726, 14.542577], [3.175266, 2.831792, 6.257143], [3.148289, 2.809162, 14.574375], [3.241555, 2.627501, 22.81495], [-0.031397, 0.0464, 0.009097], [0.001291, 5.841215, 8.319861], [0.014721, 5.777069, 16.632144], [2.925291, 2.917215, 8.319861], [2.883421, 2.927981, 16.636342], [0.004759, 5.830692, 4.165927], [0.001937, 5.837823, 12.479792], [-0.022599, 5.856537, 20.798837], [2.834012, 2.892978, 4.148476], [2.925937, 2.913823, 12.479792], [2.885506, 2.991565, 20.802535], [2.90178, -0.022027, 2.146094], [2.960431, 0.026498, 10.394238], [2.896832, 5.858801, 18.709878], [-0.336338, 3.072352, 2.130841], [0.181608, 3.098538, 10.404701], [-0.240906, 2.646442, 18.659573], [2.897713, 5.804592, 6.256391], [2.891443, 5.801148, 14.565345], [5.604808, 2.725223, 6.228798], [5.670265, 2.729107, 14.554882], [5.759021, 2.783211, 22.988352], [1.146063, 1.792812, 24.641549], [1.110514, 1.874594, 32.204166], [1.098023, 1.900653, 40.057867], [4.092775, 1.16457, 25.232401], [4.003627, 1.159516, 33.117491], [3.99438, 1.198726, 40.987039], [4.081486, 1.093982, 0.11923], [1.974043, 4.775162, 24.481397], [1.816811, 4.708225, 32.296396], [1.798164, 4.736853, 40.157796], [4.752384, 3.955663, 25.253515], [4.709924, 3.993147, 33.20972], [4.684355, 4.032867, 41.079929], [4.754825, 4.018436, 0.139395], [0.610496, 0.305055, 26.872408], [0.592342, 0.40894, 34.701635], [0.576649, 0.45186, 42.556555], [2.197499, 3.147776, 26.833355], [2.169411, 3.150679, 34.678453], [2.138717, 3.179872, 42.529288], [1.122822, 1.796376, 29.24515], [1.093976, 1.843038, 37.116403], [1.060708, 1.883538, 44.992104], [4.095108, 1.14452, 28.364021], [4.06043, 1.16792, 36.242539], [4.025644, 1.187002, 44.115251], [1.754772, 4.668798, 29.213843], [1.746143, 4.722644, 37.033208], [1.727055, 4.763222, 44.86875], [4.727652, 4.011926, 28.264363], [4.712597, 4.047525, 36.159343], [4.693819, 4.083048, 44.033992], [5.410371, 6.131934, 22.79564], [5.218182, 5.443184, 30.718559], [5.214232, 5.481623, 38.574111], [5.266678, 5.564906, 46.437278], [3.664565, 2.708656, 30.736519], [3.637162, 2.739885, 38.597294], [3.571178, 2.801953, 46.419156], [0.056727, 5.735375, 24.859414], [-0.013781, 5.85787, 32.706943], [-0.029428, 5.891432, 40.56464], [2.883778, 2.875133, 24.884447], [2.910219, 2.93387, 32.706943], [2.889065, 2.96101, 40.563852], [2.952024, 2.953031, -0.037856], [-0.003149, 5.810392, 28.785859], [-0.020713, 5.869282, 36.637873], [-0.028849, 5.907585, 44.480857], [2.937904, 2.927817, 28.780259], [2.903287, 2.945282, 36.637873], [2.85453, 2.97071, 44.487941], [2.973728, 5.569813, 26.800151], [2.943133, 5.57249, 34.680224], [2.929045, 5.597459, 42.536805], [5.837969, 2.545885, 26.810016], [5.802118, 2.650581, 34.694614], [5.771431, 2.6901, 42.558531], [2.945265, 0.154264, 22.790121], [2.877779, 0.293661, 30.733513], [2.86344, 0.318074, 38.595523], [2.857998, 0.327537, 46.440205], [0.039301, 3.206564, 30.709283], [0.004455, 3.239982, 38.581132], [-0.048275, 3.290586, 46.476522]]}}, "run_times": ["r²SCAN relaxation of a strained layer in the DFT code, 4 runs (20 atoms): 78 to 248 s each on 16 vCPUs (AMD EPYC, Intel Xeon).", "r²SCAN bands and permittivity of a strained layer in the DFT code, 2 runs (20 atoms): 147 to 442 s each on 16 vCPUs (AMD EPYC, Intel Xeon).", "r²SCAN, HSE06, dielectric-dependent hybrid and spin–orbit levels of a strained layer in the DFT code, 2 runs (20 atoms): 199 to 276 s each on 16 vCPUs (AMD EPYC, Intel Xeon).", "r²SCAN relaxation of the superlattice (120 atoms): 792 s on 16 vCPUs (Intel Xeon)."]}